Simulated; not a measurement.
{"formula": "YVO4", "space_group": "I4_1/amd", "property": "the optical frequencies, with the atoms that move in each", "method": {"name": "lattice dynamics at Γ, starting from the crystal as relaxed in HSE06", "program": "our DFT code", "run_in": "HSE06", "as_run": ["Our DFT code calculated the vibrations at Γ by perturbation theory in HSE06, for the relaxed crystal. The force constants come from a coarser k-mesh than usual, and are corrected by the change that r²SCAN shows between the two."], "in_general": "The harmonic frequencies at the zone centre of the primitive cell are calculated in the ground state's own method and magnetic order, for a metal or an insulator. They leave out the longitudinal shift, anharmonicity and the rest of the zone, so they can't show that a crystal is stable. Against 15 or more crystals' measurements, r²SCAN's and HSE06's highest frequency was typically 2 or 3% off, more if soft. Our DFT code gives the force constants, or VASP the forces on displaced atoms, from which our own scripts take them. The scripts impose the crystal's symmetry and the acoustic sum rule, and find the modes."}, "notes": ["Our DFT code calculated the vibrations at Γ by perturbation theory in HSE06, for the relaxed crystal. The force constants come from a coarser k-mesh than usual, and are corrected by the change that r²SCAN shows between the two."], "values": {"lowest_optical_vibration_at_Γ_in_cm⁻¹": 105, "highest_vibration_at_Γ_without_the_longitudinal_shift_in_cm⁻¹": 938}, "structure": {"origin_choice": 2, "cell": {"a": 7.124, "c": 6.263}, "sites": [["Y", "4a", 0, 0.75, 0.125], ["V", "4b", 0, 0.25, 0.375], ["O", "16h", 0, 0.0671, 0.202]], "relaxed_in": "HSE06", "starting_structure": "a measured one from the Crystallography Open Database"}, "notes_on_the_results": {"notes": ["Optical vibrations at Γ in cm⁻¹, each with the element that has the largest share of its kinetic energy: 105 (100% O), 139 (×2, 54% Y), 157 (88% Y), 166 (×2, 76% O), 187 (100% O), 195 (×2, 42% Y), 227 (52% Y), 247 (×2, 49% O), 258 (×2, 85% O), 263 (51% O), 274 (100% O), 319 (×2, 82% O), 361 (100% O), 386 (100% O), 400 (×2, 87% O), 457 (67% O), 463 (100% O), 496 (79% O), 800 (×2, 66% O), 828 (60% O), 835 (66% O), 859 (×2, 69% O), 921 (100% O), 938 (100% O). In a polar crystal these are the transverse frequencies.", "Each element's frequency in cm⁻¹, if one of its atoms moved in every primitive cell, all in step, with the other atoms held, as a root mean square over sites and directions: Y 181, V 526 and O 507. The root mean square of all the frequencies at Γ, with the three acoustic ones as zero, is 472 cm⁻¹."]}, "run_times": {"this_calculation": ["Our DFT code, HSE06 DFPT Γ-point phonons with their ground state (12 atoms, 45 k-points): 7.3 min on 16 vCPUs (AMD EPYC).", "Our DFT code, r²SCAN DFPT Γ-point phonons with their ground state, 2 runs (12 atoms): 52 s (45 k-points) and 82 s (4×4×4 k-mesh) on 16 vCPUs.", "Together these used 2.6 vCPU-hours."]}}